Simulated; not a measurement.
{"formula": "TaO2", "space_group": "P2_1/c", "property": "surface energy and band edges", "of": {"face": "(1 0 0)", "termination": "O, with Ta at 0.88 Å beneath it as cut"}, "method": {"name": "r²SCAN on a slab, with HSE06 for the band edges that are marked so", "program": "dft", "known_error": "In our tests on ten faces, ionisation energies were on average 0.4 eV off in HSE06 and 0.8 in r²SCAN, and up to 1.1 and 1.7 too low (MgO), and seven faces' affinities 0.3 and 0.4 eV off on average, and up to 0.9 and 1.2; the surface energy is untested."}, "notes": ["The cut breaks 14.5 Ta–O (2.13 Å) bonds per nm², for the two new faces together.", "The slab is bare and stoichiometric. A learned potential (PET-OMat) chose its cut and starting positions, from which r²SCAN relaxed it, with its middle held. A reconstruction may have been missed.", "The values leave out spin–orbit coupling."], "caution": "The crystal's structure or ground state is in some doubt; see the notes after the results.", "structure": {"cell": {"a": 5.687, "b": 4.851, "c": 5.69, "beta": 116.92}, "sites": [["Ta", "4e", 0.2314, 0.0211, 0.2188], ["O", "4e", 0.126, 0.7295, 0.4047], ["O", "4e", 0.4053, 0.1982, 0.6078]], "relaxed_in": "r²SCAN", "starting_structure": "a calculated one from the Open Quantum Materials Database", "slab": {"atoms": 48, "thickness_A": 20.3, "surface_cell": {"a": 4.85, "b": 5.69, "gamma": 90.0}}}, "values": {"surface_energy_J_per_m2": 1.41, "ionisation_energy_eV": 4.37, "electron_affinity_eV": 4.08, "ionisation_energy_hse06_eV": 4.7, "electron_affinity_hse06_eV": 3.76, "gap_at_face_eV": 0.28, "tensile_surface_stress_averaged_over_directions_N_per_m": 1.1, "outer_atoms_move_out_from_slab_middle_A": {"O": -0.09}}, "ground_state": {"method": "r²SCAN", "program": "dft", "energy_above_hull_meV_per_atom": 40, "magnetic_order": "none"}, "notes_on_the_results": {"notes": ["The remaining notes are on the crystal's structure and ground state.", "In r²SCAN, a gap as narrow as this crystal's is often half the real one, or less."]}, "run_times": {"this_property": ["The learned potential PET-OMat, first guess at the structure, which DFT may not use (12 atoms): 11 s on 4 vCPUs (AMD EPYC).", "The learned potential PET-OMat, screening and relaxations of candidate slabs, 3 runs (at most 128 atoms): from 89 s (1 face) to 13 min (12 faces) on 16 vCPUs (AMD EPYC), summing to 16 min.", "r²SCAN relaxation in a fixed cell, 6 runs (cell with vacuum): from 21 s (48 atoms, 20 k-points, 4 steps) to 59 s (60 atoms, 35 k-points, 9 steps) on 16 vCPUs (AMD EPYC), summing to 3.7 min.", "r²SCAN single point, 7 runs: from 9 s (36 atoms, 30 k-points, cell with vacuum) to 82 s (60 atoms, 80 k-points, cell with vacuum) on 16 vCPUs, summing to 3.7 min.", "r²SCAN single point, 3 runs: from 12 s (12 atoms, 210 k-points) to 48 s (36 atoms, 12 k-points, cell with vacuum) on 4 vCPUs, summing to 73 s.", "HSE06 single point with band energies (12 atoms, 126 k-points, bands at 2 k-points): 17 s on 16 vCPUs (AMD EPYC).", "HSE06 single point (12 atoms, 126 k-points): 59 s on 16 vCPUs (AMD EPYC).", "r²SCAN single point with band energies (12 atoms, 126 k-points, bands at 1 k-point): 12 s on 4 vCPUs (Intel Xeon).", "r²SCAN single point with band energies (48 atoms, 30 k-points, bands at 28 k-points, cell with vacuum): 35 s on 16 vCPUs (AMD EPYC).", "HSE06 single point, 2 runs (36 atoms, 12 k-points, cell with vacuum): 58 to 87 s each on 16 vCPUs (AMD EPYC).", "Together these used 7.5 vCPU-hours.", "These runs were for 3 cuts of its faces together."]}}